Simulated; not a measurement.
{"material": "amorphous HfAl₂O₅", "defect": "H in place of O", "method": "These results are calculated by density functional theory, in the hybrid HSE06 unless a key names another functional. The film is modelled by 6 periodic cells, with no surface, which were chosen from 8 for a low energy and a wide gap. First the learned potential PET-MAD-S 1.6 quenched them from the melt at about 70 K/ps, with springs to keep hot anions from pairing. r²SCAN then aged each by keeping whichever of over 100 local disturbances lowered it, and r²SCAN+rVV10 relaxed it to zero stress. Plain r²SCAN then relaxed its atoms once more. Each site is a random O atom of a cell. The film only relaxes about the defect, and isn't melted or annealed with it, so an impurity that was there during growth may be bonded otherwise. Our plane-wave PAW DFT code relaxed each charge at fixed volume and spin, first in r²SCAN (500 eV) from distorted starts and from the neighbouring charges' structures, and then in HSE06 (450 eV) from the best of those, at the k-point (¼, ¼, ¼), with Γ too for the band edges. Spin–orbit coupling and zero-point motion are left out. Charged cells have Kumagai and Oba's correction, and vertical levels that of Gake et al., both in our own code, with the film's dielectric constants from perturbation theory in r²SCAN, at Γ in one to three of its cells.", "known_error": "In our tests, mostly on vacancies, H and main-group guests in oxides and nitrides, a site's thermodynamic level in HSE06 moved by 0.05 eV in VASP at the same structures (root mean square), by 0.2 in a cell four times as large, and by 0.2 with 60% more starts, which moved a mean of six sites by 0.1. Most hardly moved, and a few by 1 eV or more. Those starts moved HSE06's vertical levels by 0.4 eV, and formation energies in both HSE06 and r²SCAN by 0.2, apart from two sites in Si₃N₄. Where we compared them, HSE06's gaps of such cells lay from about 1.5 eV under measured ones (SiO₂ and AlN) to about 1 over (Nb₂O₅), so whether a level near an edge is in a real film's gap isn't settled.", "check_against_measurements": "In HSE06, eleven vertical levels in amorphous oxides were 0.9 eV from measured absorption, photoemission and detrapping energies (root mean square), which misses our bar of 0.6, though an absorption also has the attraction that these leave out. The error in a change was 1.2 eV, against 2.1 for predicting none. HSE06's thermodynamic levels in two silicate glasses failed against redox potentials in melts: under 80% of pairs were in order, and changes were worse than predicting none. A melt compensates each charge and these cells don't, and the errors follow the defect's charge, by about 1 eV for each unit.", "warnings": [], "definitions": "A level is the Fermi level at which two relaxed charges are equal in energy, whatever barrier lies between them. A vertical level keeps the atoms of its first charge, and has no attraction between electron and hole. Each method's edges are its own highest filled and lowest empty levels of the same cell with nothing added. They can be tail states, and they and the film's own traps can lie on the miscoordinated atoms that a fast quench leaves. U is the level at which a charge gains an electron less that at which it loses one. It is given only at sites where every carrier is on or beside the defect, so its mean needn't be the difference of the mean levels. A carrier counts as spread if under about half of it lies in a sphere of 15 atoms' volume. So small a cell can't hold a shallow, hydrogen-like state. A state with no unpaired electron is spin-restricted. Each method has its own state of each charge, which is the lowest that it found, except that one with a spread carrier has to be 0.7 eV lower to count, and one with a carrier trapped elsewhere 0.5 eV. Charges that weren't tried can be lower, as the film itself can trap further carriers. A bond is any contact within 0.45 Å of the covalent radii's sum that no third atom bridges at over 80°. Formation energies have the Fermi level at the method's own valence edge, and exchange atoms with H₂ molecules and O₂ molecules. They leave out what the glass itself gained, where undoing the defect shows a gain.", "charges_tried": ["+1", "0", "−1"], "sites": 6, "levels": [{"charges": "+1/0", "above_valence_edge_in_hse06_ev": {"mean": 4.92, "standard_deviation": 0.23, "sites": 6}, "below_conduction_edge_in_hse06_ev": {"mean": 0.81, "standard_deviation": 0.19, "sites": 6}, "above_valence_edge_by_site_in_hse06_ev": [4.84, 5.33, 4.85, 4.71, 5.01, 4.76], "above_valence_edge_where_all_carriers_are_on_or_beside_the_defect_in_hse06_ev": {"mean": 4.87, "standard_deviation": 0.13, "sites": 3}, "above_valence_edge_in_r2scan_ev": {"mean": 4.03, "standard_deviation": 0.21, "sites": 6}, "notes_on_hse06": ["At 3 of the 6 sites the spin changes on the atoms beside the H, and hardly on the H itself.", "At 3 of the 6 sites a carrier lies mainly on the film's atoms beyond the defect's first neighbours at charge 0, in a trap that the film has anyway or that the defect made."]}, {"charges": "0/−1", "above_valence_edge_in_hse06_ev": {"mean": 4.82, "standard_deviation": 0.54, "sites": 6}, "below_conduction_edge_in_hse06_ev": {"mean": 0.91, "standard_deviation": 0.44, "sites": 6}, "above_valence_edge_by_site_in_hse06_ev": [5.27, 5.12, 5.13, 5.03, 4.52, 3.86], "above_valence_edge_where_all_carriers_are_on_or_beside_the_defect_in_hse06_ev": {"mean": 4.55, "standard_deviation": 0.71, "sites": 3}, "above_valence_edge_in_r2scan_ev": {"mean": 4.01, "standard_deviation": 0.5, "sites": 6}, "notes_on_hse06": ["At 3 of the 6 sites the spin changes on the atoms beside the H, and hardly on the H itself.", "At 3 of the 6 sites a carrier lies mainly on the film's atoms beyond the defect's first neighbours at charge 0 and −1, in a trap that the film has anyway or that the defect made."]}, {"charges": "+1/−1", "above_valence_edge_in_hse06_ev": {"mean": 4.87, "standard_deviation": 0.32, "sites": 6}, "below_conduction_edge_in_hse06_ev": {"mean": 0.86, "standard_deviation": 0.21, "sites": 6}, "above_valence_edge_by_site_in_hse06_ev": [5.06, 5.22, 4.99, 4.87, 4.76, 4.31], "above_valence_edge_where_all_carriers_are_on_or_beside_the_defect_in_hse06_ev": {"mean": 4.71, "standard_deviation": 0.38, "sites": 3}, "above_valence_edge_in_r2scan_ev": {"mean": 4.02, "standard_deviation": 0.29, "sites": 6}, "notes_on_hse06": ["At 3 of the 6 sites a carrier lies mainly on the film's atoms beyond the defect's first neighbours at charge −1, in a trap that the film has anyway or that the defect made."]}], "vertical_levels": [{"from_charge": "+1", "to_charge": "0", "above_valence_edge_in_hse06_ev": {"mean": 5.94, "sites": 1}, "below_conduction_edge_in_hse06_ev": {"mean": 0.04, "sites": 1}, "above_valence_edge_by_site_in_hse06_ev": [5.94, null, null, null, null, null], "notes_on_hse06": ["At 5 of the 6 sites there is no value, as a carrier lay away from the defect, the orbital nearest the gap wasn't the defect's, the changed state wasn't found on it, or a calculation failed. The mean leaves such sites out."]}, {"from_charge": "0", "to_charge": "+1", "above_valence_edge_in_hse06_ev": {"mean": 3.33, "standard_deviation": 0.41, "sites": 3}, "below_conduction_edge_in_hse06_ev": {"mean": 2.42, "standard_deviation": 0.22, "sites": 3}, "above_valence_edge_by_site_in_hse06_ev": [3.63, null, null, null, 3.5, 2.85], "notes_on_hse06": ["At 3 of the 6 sites there is no value, as a carrier lay away from the defect, the orbital nearest the gap wasn't the defect's, the changed state wasn't found on it, or a calculation failed. The mean leaves such sites out."]}, {"from_charge": "0", "to_charge": "−1", "above_valence_edge_in_hse06_ev": {"mean": 5.84, "sites": 1}, "below_conduction_edge_in_hse06_ev": {"mean": -0.33, "sites": 1}, "above_valence_edge_by_site_in_hse06_ev": [null, null, null, null, null, 5.84], "notes_on_hse06": ["At 5 of the 6 sites there is no value, as a carrier lay away from the defect, the orbital nearest the gap wasn't the defect's, the changed state wasn't found on it, or a calculation failed. The mean leaves such sites out.", "At 1 of the 6 sites it lies within the conduction band."]}, {"from_charge": "−1", "to_charge": "0", "above_valence_edge_in_hse06_ev": {"mean": 2.41, "standard_deviation": 0.54, "sites": 2}, "below_conduction_edge_in_hse06_ev": {"mean": 3.22, "standard_deviation": 0.37, "sites": 2}, "above_valence_edge_by_site_in_hse06_ev": [null, null, null, null, 2.79, 2.03], "notes_on_hse06": ["At 4 of the 6 sites there is no value, as a carrier lay away from the defect, the orbital nearest the gap wasn't the defect's, the changed state wasn't found on it, or a calculation failed. The mean leaves such sites out."]}], "u_by_charge_in_hse06_ev": {"0": {"mean": -0.32, "standard_deviation": 0.68, "sites": 3}}, "states_in_hse06": [{"charge": "+1", "sites_where_it_is_the_lowest_of_the_charges_tried_somewhere_in_the_gap": 6, "sites_by_unpaired_electrons": {"0": 6}, "bonds_of_the_added_H": {"Al": {"mean_number": 1.3, "mean_length_angstrom": 1.79}, "Hf": {"mean_number": 0.7, "mean_length_angstrom": 2.0}}, "formation_energy_in_hse06_ev": {"mean": 1.18, "standard_deviation": 0.22, "sites": 6}, "formation_energy_in_r2scan_ev": {"mean": 2.24, "standard_deviation": 0.22, "sites": 6}}, {"charge": "0", "sites_by_where_its_carriers_lie": {"on or beside the defect": 3, "some trapped elsewhere in the film": 3}, "sites_where_it_is_the_lowest_of_the_charges_tried_somewhere_in_the_gap": 3, "sites_by_unpaired_electrons": {"1": 6}, "sites_by_element_with_most_spin": {"Hf": 5, "Al": 1}, "the_guests_spin_and_bonds_are_of": "the 3 of these sites with no carrier elsewhere", "spin_on_the_added_H_where_the_state_has_unpaired_electrons": {"mean": 0.12, "standard_deviation": 0.02, "sites": 3}, "bonds_of_the_added_H": {"Hf": {"mean_number": 1.3, "mean_length_angstrom": 2.02}, "Al": {"mean_number": 0.7, "mean_length_angstrom": 1.79}}, "formation_energy_in_hse06_ev": {"mean": 6.1, "standard_deviation": 0.23, "sites": 6}, "formation_energy_in_r2scan_ev": {"mean": 6.27, "standard_deviation": 0.23, "sites": 6}}, {"charge": "−1", "sites_by_where_its_carriers_lie": {"on or beside the defect": 3, "some trapped elsewhere in the film": 3}, "sites_where_it_is_the_lowest_of_the_charges_tried_somewhere_in_the_gap": 6, "sites_by_unpaired_electrons": {"0": 6}, "the_guests_spin_and_bonds_are_of": "the 3 of these sites with no carrier elsewhere", "bonds_of_the_added_H": {"Al": {"mean_number": 1.3, "mean_length_angstrom": 1.77}, "Hf": {"mean_number": 1.0, "mean_length_angstrom": 2.16}}, "formation_energy_in_hse06_ev": {"mean": 10.92, "standard_deviation": 0.47, "sites": 6}, "formation_energy_in_r2scan_ev": {"mean": 10.27, "standard_deviation": 0.41, "sites": 6}}], "film": {"cells": 6, "atoms_in_a_cell": {"Al": 28, "Hf": 14, "O": 70}, "atoms_of_all_its_cells_by_number_of_bonds_in_r2scan": {"Al": {"4": 67, "5": 84, "6": 17}, "Hf": {"5": 4, "6": 35, "7": 39, "8": 6}, "O": {"2": 12, "3": 315, "4": 93}}, "density_in_r2scan_rvv10_g_per_cm3": 5.79, "static_dielectric_constant_in_r2scan": 13.41, "electronic_dielectric_constant_in_r2scan": 3.41, "gap_in_hse06_ev": 5.73, "gap_in_r2scan_ev": 4.59, "cells_found_to_trap_one_hole_stably_with_nothing_added_in_hse06": "6 of 6", "level_of_that_hole_above_valence_edge_in_hse06_ev": {"mean": 0.83, "standard_deviation": 0.22, "sites": 6}, "cells_found_to_trap_one_electron_stably_with_nothing_added_in_hse06": "6 of 6", "level_of_that_electron_above_valence_edge_in_hse06_ev": {"mean": 5.22, "standard_deviation": 0.3, "sites": 6}}, "run_times": ["a batch of r²SCAN relaxations in our DFT code, 84 runs (112 atoms): 14 to 1,301 s each on 16 vCPUs (AMD EPYC, Intel Xeon).", "a batch of r²SCAN single points in our DFT code, 6 runs (112 atoms): 10 to 14 s each on 16 vCPUs (AMD EPYC).", "a batch of HSE06 relaxations in our DFT code, 33 runs (2 to 112 atoms): 13 to 1,697 s each on 16 vCPUs (AMD EPYC).", "a batch of HSE06 single points in our DFT code, 9 runs (112 atoms): 27 to 633 s each on 16 vCPUs (AMD EPYC, Intel Xeon)."]}